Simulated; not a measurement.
{"formula": "In6IrO12", "space_group": "R-3", "property": "magnetic ground state among collinear orders", "method": {"name": "r²SCAN", "program": "dft", "known_error": "On insulators without a U in our tests, it told rightly whether a magnet has a net moment or is an antiferromagnet in 124 of 135, missed measured ordered moments by 0.4 μB on average, and gave an order to 9 of 22 that really have none."}, "notes": ["The moments are spins alone, and a site's is that within a sphere whose radius is about 0.4 of its atom's shortest bond. That holds only a third to three quarters of a 4d or 5d ion's spin.", "A label such as O2 counts that element's sites, in the structure's order.", "The values with spin–orbit coupling rest on a further run, with no atom moved and the spins started along c. All the others leave it out.", "With spin–orbit coupling a gap in r²SCAN is usually too narrow, so it needn't be nearer the real one than the gap without.", "The magnetic orders were compared without spin–orbit coupling, which is strong on Ir, and can change which is lowest."], "caution": "Some of these results are doubtful; see the notes after them.", "structure": {"cell": {"a": 9.477, "c": 8.977}, "sites": [["In", "18f", 0.0367, 0.2514, 0.6459], ["Ir", "3a", 0, 0, 0], ["O", "18f", 0.0224, 0.22, 0.3956], ["O", "18f", 0.0252, 0.1834, 0.8849]], "relaxed_in": "r²SCAN", "starting_structure": "a calculated one from the Alexandria database"}, "values": {"magnetic_order": "antiferromagnetic", "kind_of_order_is_decided_in_this_method": true, "net_moment_μB_per_formula_unit": 0.0, "site_moments_μB": {"Ir": [1.14, -1.14], "O2": [0.15, -0.15]}, "with_spin_orbit": {"sizes_of_spin_moments_μB": {"Ir": 1.06, "O": {"from": 0.01, "to": 0.14}}}, "without_it_on_the_same_k_points": {"sizes_of_spin_moments_μB": {"Ir": 1.14, "O": {"from": 0.01, "to": 0.15}}}, "list_of_orders": [{"order": "the ground state's order (spins opposed in 2/3 of the Ir–Ir pairs at 6.24 Å)", "energy_meV_per_magnetic_atom": -5.2}, {"order": "spins opposed in 1/3 of the Ir–Ir pairs at 6.24 Å", "energy_meV_per_magnetic_atom": -4.1}, {"order": "spins opposed in all of the Ir–Ir pairs at 6.24 Å", "energy_meV_per_magnetic_atom": -3.3}, {"order": "parallel spins", "energy_meV_per_magnetic_atom": 0}]}, "ground_state": {"method": "r²SCAN", "program": "dft", "energy_above_hull_meV_per_atom": 22}, "notes_on_the_results": {"notes": ["By their coarse meshes of k-points, the list's energies can be several meV off.", "Spins are opposed in 2/3 of the Ir–Ir pairs at 6.24 Å and in 2/3 at 8.11 Å. The spins form alternating (110) layers, 4.7 Å apart.", "This is the lowest state found from five collinear starts. The list's distances and energies, per Ir, are from rougher runs with fewer k-points, on the structure relaxed from parallel spins. With the full k-points, and relaxed only where that promised a gain, this state lies 5.2 meV per Ir below parallel spins. Relaxing this order promised next to no gain, so its structure is the one to which the parallel start relaxed. The list leaves out the state without moments, which lies at +667.", "The ground state's band edges weren't searched for again with spin–orbit coupling, so its gap with that may be too wide.", "Without a U, the gap in r²SCAN of a compound with moments on an open d shell can be several times too narrow."]}}